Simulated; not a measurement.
{"conductor": "Rh (fcc)", "boundary": "Σ11 (113)[1-10] symmetric tilt boundary", "disorientation_deg": 50.5, "guest": "B", "series": ["The resistance that guests add to the Σ11 (113)[1-10] symmetric tilt boundary of Rh (fcc)", "The resistance that B adds to conductors' grain boundaries"], "method": "Landauer transmission at zero bias between two semi-infinite perfect crystals, from plane-wave PAW DFT in our DFT code, in r²SCAN, PBEsol and LAK (the meta-GGA of Lebeda, Aschebrock and Kümmel), all on one structure. The junction's potential comes from a slab of 46 atoms, with about 15 Å or more of each crystal, k-points that span 38 Å or more, a Gaussian smearing of 0.1 eV and no search for lower electronic states. Each crystal's potential comes from a bulk run of its own. The plane waves fade out smoothly around 450 eV in r²SCAN, 360 eV in PBEsol and 570 eV in LAK. The conductance per area, G, is averaged over the electrons' energies at 300 K, with the atoms at rest, and is summed over 1,276 inequivalent k-points in r²SCAN, which the program refined. With G₁ and G₂ the perfect crystals' ballistic conductances, the specific resistance is 1/G − (1/G₁ + 1/G₂)/2, a formula that takes the arriving electrons' directions to be randomised. 1 fΩ m² is 10⁻¹⁵ Ω m². Those sizes and methods are of the cell with 8.35 guests per nm². The clean boundary has the same cutoffs, in its own repeat.", "structure_found_by": "The clean boundary is flat, ordered and at 0 K. 3,020 trials on interatomic potentials, ranked by the learned potential PET-MAD, proposed its forms. r²SCAN relaxed the best in a periodic bicrystal, whose boundaries are about 14 Å apart, and this is the lowest that ended soundly, or the simplest that ties with it. It was then set between two perfect crystals at r²SCAN's lattice, which were held at the offset of that bicrystal's grains, and r²SCAN relaxed the 22 Å between them again, in a slab with about 7 Å or more of each. At 1.19 guests per nm², a learned potential proposed the guest's sites, r²SCAN relaxed 6 of them, and the lowest sound one was taken. Each denser cell starts from that site in a smaller repeat, with no new search, so it needn't be the lowest form at its coverage, and whether it would form wasn't calculated. Every cell was relaxed as a bicrystal with guests at one of its two boundaries, whose grains could part and slide, and then between perfect crystals as the clean one was. The guests are an ordered array, and not a random one. The dilute guest had no moment over 0.1 μB, so no cell has spin.", "tests": "On 15 ordered grain boundaries in 11 conductors, 25 Å of each crystal in the slab changed the resistance by at most 0.5%. Relaxing a region about 10 Å thicker around each of those boundaries changed its resistance by at most 2%. As a second code, SIESTA with TBtrans repeated 200 of our smaller ordered boundaries in PBEsol, on the same structures and by the same formula. Of those, 95 had a guest, and 183 were drawn at random. It gave no result on 2 more. Our DFT code's whole resistance differed from SIESTA's by a median 1.3%, and by at most 20%. In seven null tests, in which the guest was the host's own atom in a shaken supercell, the resistance came within 1.5% of the clean boundary's, and our margin for a real change is twice that. Without the refined run, what the guests add in the main method moved by a median 0.2% of the clean boundary's resistance, and by at most 3%, in 51 cells of 19 cases. A null test at copper's coherent twin was then 3.6% off, so without that run the margin is 7% at a boundary that reflects under a tenth.", "lab_check": "We found no usable measurement of what a known amount of an impurity adds to a boundary's resistance. On elemental metals' clean boundaries this method missed its lab check, as in earlier studies, since real polycrystals resisted up to several times as much.", "the_dilute_site": {"about": "In r²SCAN, PBEsol and RPBE, on r²SCAN's structures, scaled to each method's lattice, at a fixed length and at 0 K. A negative energy favours the boundary over the guest's lowest site in the bulk. In 20 tests, twice the area moved such an energy by about 0.04 eV on average (3 to 6% of the mean size), and by 0.2 eV at most. The lab check above isn't of these energies.", "sort": "an added atom", "distance_from_the_boundary's_plane_A": 0.0, "segregation_energy_eV": {"r²SCAN": -0.84, "PBEsol": -0.98, "RPBE": -0.76}}, "by_coverage": [{"guests_per_nm2": 1.19, "guests'_spacing_along_their_rows_and_between_those_A": [8.9, 9.4], "doubts": ["Some of these results are doubtful; see the notes after them."], "results": {"r²SCAN": {"specific_resistance_fOhm_m2": 0.205, "conductance_per_fOhm_m2": 1.59, "perfect_crystal's_ballistic_conductance_per_fOhm_m2": 2.36, "percent_of_channels_reflected": 32.7, "program's_estimate_of_the_k_sum's_error_in_the_conductance_percent": 0.8}, "PBEsol": {"specific_resistance_fOhm_m2": 0.211, "conductance_per_fOhm_m2": 1.57, "perfect_crystal's_ballistic_conductance_per_fOhm_m2": 2.35, "percent_of_channels_reflected": 33.2, "program's_estimate_of_the_k_sum's_error_in_the_conductance_percent": 0.8}, "LAK": {"specific_resistance_fOhm_m2": 0.199, "conductance_per_fOhm_m2": 1.616, "perfect_crystal's_ballistic_conductance_per_fOhm_m2": 2.38, "percent_of_channels_reflected": 32.1, "program's_estimate_of_the_k_sum's_error_in_the_conductance_percent": 0.7}}, "clean_boundary's_specific_resistance_fOhm_m2": {"r²SCAN": 0.194, "PBEsol": 0.201, "LAK": 0.186}, "added_resistance_fOhm_m2": {"r²SCAN": 0.011, "PBEsol": 0.01, "LAK": 0.013}, "added_as_percent_of_the_clean": {"r²SCAN": 6, "PBEsol": 5, "LAK": 7}, "agreement": "All 3 methods with a value have it raise the resistance, by 5% to 7%.", "in_r²SCAN": {"guest's_neighbours_within_1.25_times_its_shortest_bonds_A": {"Rh": [2.09, 2.09, 2.13, 2.13, 2.13, 2.13, 2.6, 2.6]}, "widening_over_the_clean_boundary_A": 0.04, "grains'_slide_from_the_start_A": 0.0, "largest_change_in_a_distance_under_3.5_A_from_the_start_A": 0.01, "guest's_Bader_charge_e": 0.21}, "notes_on_the_results": {"doubts": ["In r²SCAN and PBEsol and LAK this cell or the clean one lacks the second, refined self-consistent run, so their difference is less sure."]}}, {"guests_per_nm2": 2.78, "guests'_spacing_along_their_rows_and_between_those_A": [6.0, 6.0], "doubts": ["Some of these results are doubtful; see the notes after them."], "results": {"r²SCAN": {"specific_resistance_fOhm_m2": 0.225, "conductance_per_fOhm_m2": 1.543, "perfect_crystal's_ballistic_conductance_per_fOhm_m2": 2.36, "percent_of_channels_reflected": 34.6, "program's_estimate_of_the_k_sum's_error_in_the_conductance_percent": 0.7}, "PBEsol": {"specific_resistance_fOhm_m2": 0.229, "conductance_per_fOhm_m2": 1.526, "perfect_crystal's_ballistic_conductance_per_fOhm_m2": 2.34, "percent_of_channels_reflected": 34.9, "program's_estimate_of_the_k_sum's_error_in_the_conductance_percent": 0.8}, "LAK": {"specific_resistance_fOhm_m2": 0.22, "conductance_per_fOhm_m2": 1.563, "perfect_crystal's_ballistic_conductance_per_fOhm_m2": 2.38, "percent_of_channels_reflected": 34.4, "program's_estimate_of_the_k_sum's_error_in_the_conductance_percent": 0.9}}, "clean_boundary's_specific_resistance_fOhm_m2": {"r²SCAN": 0.194, "PBEsol": 0.201, "LAK": 0.186}, "added_resistance_fOhm_m2": {"r²SCAN": 0.031, "PBEsol": 0.027, "LAK": 0.034}, "added_as_percent_of_the_clean": {"r²SCAN": 16, "PBEsol": 14, "LAK": 18}, "agreement": "All 3 methods with a value have it raise the resistance, by 14% to 18%.", "in_r²SCAN": {"guest's_neighbours_within_1.25_times_its_shortest_bonds_A": {"Rh": [2.08, 2.08, 2.12, 2.12, 2.12, 2.12]}, "widening_over_the_clean_boundary_A": 0.11, "grains'_slide_from_the_start_A": 0.0, "largest_change_in_a_distance_under_3.5_A_from_the_start_A": 0.09, "guest's_Bader_charge_e": 0.21}, "notes_on_the_results": {"doubts": ["In r²SCAN and PBEsol and LAK this cell or the clean one lacks the second, refined self-consistent run, so their difference is less sure."]}}, {"guests_per_nm2": 8.35, "guests'_spacing_along_their_rows_and_between_those_A": [2.7, 4.5], "doubts": ["Some of these results are doubtful; see the notes after them."], "results": {"r²SCAN": {"specific_resistance_fOhm_m2": 0.352, "conductance_per_fOhm_m2": 1.287, "perfect_crystal's_ballistic_conductance_per_fOhm_m2": 2.36, "percent_of_channels_reflected": 45.4, "program's_estimate_of_the_k_sum's_error_in_the_conductance_percent": 0.7}, "PBEsol": {"specific_resistance_fOhm_m2": 0.354, "conductance_per_fOhm_m2": 1.282, "perfect_crystal's_ballistic_conductance_per_fOhm_m2": 2.35, "percent_of_channels_reflected": 45.4, "program's_estimate_of_the_k_sum's_error_in_the_conductance_percent": 0.7}, "LAK": {"specific_resistance_fOhm_m2": 0.351, "conductance_per_fOhm_m2": 1.298, "perfect_crystal's_ballistic_conductance_per_fOhm_m2": 2.38, "percent_of_channels_reflected": 45.5, "program's_estimate_of_the_k_sum's_error_in_the_conductance_percent": 0.6}}, "clean_boundary's_specific_resistance_fOhm_m2": {"r²SCAN": 0.194, "PBEsol": 0.201, "LAK": 0.186}, "added_resistance_fOhm_m2": {"r²SCAN": 0.158, "PBEsol": 0.153, "LAK": 0.165}, "added_as_percent_of_the_clean": {"r²SCAN": 82, "PBEsol": 76, "LAK": 89}, "agreement": "All 3 methods with a value have it raise the resistance, by 76% to 89%.", "in_r²SCAN": {"guest's_neighbours_within_1.25_times_its_shortest_bonds_A": {"Rh": [2.09, 2.09, 2.12, 2.12, 2.12, 2.12]}, "widening_over_the_clean_boundary_A": 0.36, "grains'_slide_from_the_start_A": 0.0, "largest_change_in_a_distance_under_3.5_A_from_the_start_A": 0.21, "guest's_Bader_charge_e": 0.28}, "notes_on_the_results": {"doubts": ["In r²SCAN and PBEsol and LAK this cell or the clean one lacks the second, refined self-consistent run, so their difference is less sure."]}}], "the_boundary": {"about": "In r²SCAN, for the clean boundary in the periodic bicrystal. A bond joins atoms within 3.24 Å. An atom is disturbed if its neighbours lie, as a root mean square, over a tenth of the shortest bond from their places in either grain.", "lattice_constants_A": [3.801, 3.801, 3.801], "energy_J_m2": 0.515, "excess_volume_A3_per_A2": 0.12, "repeat's_area_A2": 12.0, "the_boundary's_plane_is": "a mirror", "disturbed_atoms_per_nm2": 25.0, "net_bonds_missing_per_nm2": 8.3, "shortest_distances_A": {"bicrystal": {"Rh–Rh": 2.53}, "bulk": {"Rh–Rh": 2.69}}}, "structure_at_8.35_guests_per_nm2": {"guest's_place_among_the_atoms_between_counted_from_0": 10, "repeat_in_the_plane_A": [[2.6874, 0.0, 0.0], [1.3437, 4.4566, 0.0]], "lower_crystal": {"fills_the_heights_below_A": 2.925, "vectors_A": [[-2.6874, 0.0, 0.0], [1.3437, -4.4566, 0.0], [1.3437, -2.0257, 1.1459]], "atoms_A": [["Rh", 1.341, 0.008, 6.936]]}, "atoms_between_A": [["Rh", 1.341, 1.628, 3.506], ["Rh", 1.341, 4.06, 4.644], ["Rh", 2.685, 2.035, 5.795], ["Rh", 1.341, 0.011, 6.946], ["Rh", 1.342, 2.439, 8.072], ["Rh", 2.685, 0.408, 9.243], ["Rh", 2.685, 2.837, 10.345], ["Rh", 1.342, 0.843, 11.52], ["Rh", 1.342, 3.231, 12.665], ["Rh", 2.685, 1.24, 14.054], ["B", 2.685, 4.093, 14.054], ["Rh", 1.342, 3.231, 15.442], ["Rh", 1.342, 0.844, 16.588], ["Rh", 2.685, 2.838, 17.762], ["Rh", 2.685, 0.409, 18.865], ["Rh", 1.342, 2.44, 20.036], ["Rh", 1.342, 0.012, 21.162], ["Rh", 2.685, 2.036, 22.312], ["Rh", 1.342, 4.061, 23.463], ["Rh", 1.342, 1.629, 24.601]], "upper_crystal": {"fills_the_heights_above_A": 25.183, "vectors_A": [[2.6874, 0.0, 0.0], [-1.3437, 4.4566, 0.0], [-1.3437, 2.0257, 1.1459]], "atoms_A": [["Rh", 1.342, 0.009, 21.172]]}}, "run_times": ["r²SCAN relaxation between two leads, in our DFT code, 2 runs (31 to 32 atoms): 23 to 73 s each on 16 vCPUs (AMD EPYC).", "r²SCAN relaxation of a bicrystal and its third vector, in our DFT code (169 atoms): 115 s on 32 vCPUs (AMD EPYC).", "r²SCAN relaxation of a bicrystal and its third vector, in our DFT code (168 atoms): 12 s on one H200.", "r²SCAN relaxation between two leads, in our DFT code (218 atoms): 30 s on one H100.", "r²SCAN transmission in our DFT code, 2 runs (136 to 316 atoms): 117 to 534 s each on one H100.", "PBEsol transmission in our DFT code, 2 runs (136 to 316 atoms): 121 to 459 s each on one H100.", "LAK transmission in our DFT code, 2 runs (136 to 316 atoms): 122 to 676 s each on one H100.", "r²SCAN transmission in our DFT code, 2 runs (45 to 46 atoms): 220 to 521 s each on 16 vCPUs (AMD EPYC).", "PBEsol transmission in our DFT code, 2 runs (45 to 46 atoms): 191 to 579 s each on 16 vCPUs (AMD EPYC).", "LAK transmission in our DFT code, 2 runs (45 to 46 atoms): 593 to 866 s each on 16 vCPUs (AMD EPYC, Intel Xeon).", "r²SCAN relaxation of a bicrystal and its third vector, in our DFT code, 4 runs (24 to 73 atoms): 20 to 113 s each on 16 vCPUs (AMD EPYC).", "r²SCAN relaxation between two leads, in our DFT code (94 atoms): 152 s on 32 vCPUs (AMD EPYC)."]}